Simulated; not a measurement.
{"formula": "C14H14Br2NbO4", "space_group": "C2/c", "property": "orbital make-up of the electronic states", "method": {"name": "r²SCAN+rVV10, with Löwdin's projections of the states", "program": "our DFT code", "known_error": "In our tests on 61 crystals, our DFT code and VASP agreed within 0.05 eV on a centre and 1 point on a share nine times in ten, but another choice of orbitals often changes a share by 10 to 60% of itself, and typically moves a centre by 0.1 eV, or by 0.3 for an early metal's d and 0.7 for a metal's p."}, "notes": ["Our DFT code projects the states on free atoms' orbitals, made orthogonal by Löwdin's method, and our own script averages over energy, so counts and shares are approximate.", "A shell's centre is the mean energy of the middle 80% of its filled states, over all its element's atoms, and its marks are the means around their 10% and 90% points. Its count includes its share of the bonds, so a formally empty shell has one too.", "Energies are from the valence-band top, and states are counted down to −12 eV. A shell may have gaps between its marks, so its centre is a mean and needn't be a level. Weight in a distant band can pull a mark far out, and the centre too.", "The shares of the highest filled and the lowest empty state are means over any states that are degenerate with them. Those within 0.3 eV can differ, since a flatter band nearby can outweigh that state.", "The rest of the states lies in shells that aren't named, such as most elements' outer s, or in no orbital, as between the atoms. Most metals' empty p shells aren't projected on, so their neighbours' counts and shares take in part of that weight.", "These states are calculated without spin–orbit coupling, which would split Br 4p.", "The remaining notes are on the crystal's structure and ground state.", "Without a U, the gap in r²SCAN+rVV10 of a compound with moments on an open d shell can be several times too narrow.", "r²SCAN+rVV10 can choose the wrong magnetic order, or give one to a crystal that really has none."], "caution": "Some of these results are doubtful; see the notes after them.", "structure": {"cell": {"a": 19.421, "b": 7.219, "c": 14.242, "beta": 132.61}, "sites": [["Nb", "4e", 0, 0.0347, 0.25], ["H", "8f", 0.0163, 0.2387, 0.5992], ["H", "8f", 0.0769, 0.3623, 0.8242], ["H", "8f", 0.0984, 0.0904, 0.1432], ["H", "8f", 0.1296, 0.4132, 0.2068], ["H", "8f", 0.2005, 0.1789, 0.389], ["H", "8f", 0.1947, 0.3913, 0.7263], ["H", "8f", 0.2425, 0.382, 0.2595], ["C", "8f", 0.0635, 0.1671, 0.6897], ["C", "8f", 0.0931, 0.2311, 0.8064], ["C", "8f", 0.1071, 0.0062, 0.2133], ["C", "8f", 0.1523, 0.0938, 0.9008], ["C", "8f", 0.1609, 0.0534, 0.3421], ["C", "8f", 0.193, 0.1065, 0.0328], ["C", "8f", 0.1991, 0.4722, 0.2623], ["O", "8f", 0.1673, 0.217, 0.068], ["O", "8f", 0.2384, 0.4836, 0.3917], ["Br", "8f", 0.0624, 0.2978, 0.4181]], "relaxed_in": "r²SCAN+rVV10", "starting_structure": "a measured one from the Crystallography Open Database"}, "values": {"filled_shells": {"Nb 4d": {"electrons_per_atom": 3.3, "centre_eV": -2.74, "lower_mark_eV": -4.7, "upper_mark_eV": 0.0}, "H 1s": {"electrons_per_atom": 0.7, "centre_eV": -6.87, "lower_mark_eV": -10.3, "upper_mark_eV": -4.2}, "C 2p": {"electrons_per_atom": 2.7, "centre_eV": -6.14, "lower_mark_eV": -10.0, "upper_mark_eV": -2.7}, "O 2p": {"electrons_per_atom": 4.3, "centre_eV": -4.9, "lower_mark_eV": -8.6, "upper_mark_eV": -2.3}, "Br 4p": {"electrons_per_atom": 5.4, "centre_eV": -2.4, "lower_mark_eV": -3.4, "upper_mark_eV": -1.4}}, "shares_within_0.3_eV_of_the_valence_band_top_percent": {"Nb 4d": 58, "Br 4p": 23, "C 2p": 13, "O 2p": 3, "H 1s": 1, "the rest": 2}, "shares_within_0.3_eV_of_the_conduction_band_bottom_percent": {"Nb 4d": 51, "C 2p": 28, "Br 4p": 11, "O 2p": 7, "H 1s": 1, "the rest": 3}, "shares_of_the_highest_filled_state_percent": {"Nb 4d": 59, "Br 4p": 24, "C 2p": 12, "O 2p": 3, "the rest": 3}, "shares_of_the_lowest_empty_state_percent": {"Nb 4d": 50, "C 2p": 29, "Br 4p": 10, "O 2p": 7, "H 1s": 1, "the rest": 3}}, "ground_state": {"method": "r²SCAN+rVV10", "program": "our DFT code", "energy_above_hull_meV_per_atom": 233, "magnetic_order": "antiferromagnetic"}, "notes_on_the_results": {"notes": ["What a shell has below the lowest energy that is counted, as in the 2s bands of N, O and F, is left out, so its count can be short. That limit may run through a band here, so the marks and centres of H 1s may depend on it.", "The remaining notes are on the crystal's structure and ground state.", "The spins lie 7.1 Å or more apart and hardly couple, so they would be paramagnetic at all but the lowest temperatures."]}, "run_times": {"this_property": ["Our DFT code, r²SCAN+rVV10 single point with density of states (70 atoms, 4×4×4 k-mesh, 9×9×9 k-mesh for the density of states, spin-polarised): 28 min on 16 vCPUs (Intel Xeon)."]}}